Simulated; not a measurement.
{"formula": "CsBiCo2Br8", "space_group": "R-3", "property": "altermagnetism and spin splitting", "method": {"name": "r²SCAN+U+rVV10 (U = 2.3 eV on Co)", "program": "dft", "known_error": "Its classing of a given order agreed with a second analysis for all 137 antiferromagnets in our tests, so it is as sure as the calculated order and structure."}, "notes": ["These values belong to the calculated collinear order, which may well not be the real one, and another order would have others.", "The values leave out spin–orbit coupling.", "The remaining notes are on the crystal's structure and ground state.", "In our tests on five chlorides and bromides, the gap in r²SCAN with a U was up to 1.5 eV too narrow.", "With spin–orbit coupling a gap in r²SCAN+U+rVV10 is usually too narrow, so it needn't be nearer the real one than the gap without.", "r²SCAN+U+rVV10 can choose the wrong magnetic order, or give one to a crystal that really has none."], "values": {"is_altermagnet": false, "largest_spin_moment_within_a_sphere_μB": 2.57}, "structure": {"cell": {"a": 6.786, "c": 29.138}, "sites": [["Cs", "3a", 0, 0, 0], ["Bi", "3b", 0, 0, 0.5], ["Co", "6c", 0, 0, 0.2504], ["Br", "6c", 0, 0, 0.3307], ["Br", "18f", 0.0167, 0.3539, 0.5567]], "relaxed_in": "r²SCAN+U+rVV10 (U = 2.3 eV on Co)", "starting_structure": "a calculated one from the Alexandria database"}, "ground_state": {"method": "r²SCAN+U+rVV10", "program": "dft", "energy_above_hull_meV_per_atom": 52, "magnetic_order": "antiferromagnetic"}, "notes_on_the_results": {"notes": ["In the calculated order, spins are opposed in all of the Co–Co pairs at 6.22 Å and in all at 6.26 Å. The real crystal's pattern can be another.", "It isn't an altermagnet, since an inversion takes one spin's atoms to the other's, which makes the two spins' bands the same at every k-point. None of the orders that were searched is one."]}}